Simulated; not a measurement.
{"formula": "MnV2O6", "space_group": "C2/m", "property": "surface energy and band edges", "of": {"face": "(0 0 1)", "termination": "O, with V at 0.52 Å beneath it as cut"}, "method": {"name": "r²SCAN+U (U = 1.7 eV on Mn and 1 eV on V) on a slab, with HSE06 for the band edges that are marked so", "program": "dft", "known_error": "Magnets with a gap are untested, and on ten faces of other crystals ionisation energies were on average 0.8 eV too low in r²SCAN and 0.4 eV off in HSE06, and up to 1.7 and 1.1 too low. No slab in those tests had a U."}, "notes": ["The slab was started in the crystal's magnetic order, and no other was tried at the face.", "The moments are sizes, for each element's outermost atoms, however deep those lie. Each is within a sphere whose radius is about 0.4 of its atom's shortest bond, so a change in that bond at the face changes the value by that alone.", "The cut breaks 12.2 V–O (2.12 Å) bonds per nm², for the two new faces together.", "With a U, the d or f electrons at a face may have several states, and no other was sought.", "The slab is bare and stoichiometric. A learned potential (PET-OMat) chose its cut and starting positions, from which r²SCAN+U relaxed it, with its middle held. A reconstruction may have been missed.", "The remaining notes are on the crystal's structure and ground state.", "In our tests on oxides of divalent Mn or Ni, the gap in r²SCAN with a U was mostly too narrow, by up to 1.8 eV.", "r²SCAN+U can choose the wrong magnetic order, or give one to a crystal that really has none."], "caution": "The crystal's structure or ground state is in some doubt; see the notes after the results.", "structure": {"cell": {"a": 9.326, "b": 3.505, "c": 6.743, "beta": 112.81}, "sites": [["Mn", "2a", 0, 0, 0], ["V", "4i", 0.1894, 0, 0.6487], ["O", "4i", 0.0332, 0, 0.7129], ["O", "4i", 0.3061, 0, 0.4348], ["O", "4i", 0.344, 0, 0.8838]], "relaxed_in": "r²SCAN+U (U = 1.7 eV on Mn and 1 eV on V)", "starting_structure": "a measured one from the Crystallography Open Database", "slab": {"atoms": 27, "thickness_A": 18.6, "surface_cell": {"a": 3.51, "b": 4.98, "gamma": 110.6}}}, "values": {"surface_energy_J_per_m2": 0.68, "ionisation_energy_eV": 5.77, "electron_affinity_eV": 4.48, "ionisation_energy_hse06_eV": 6.33, "electron_affinity_hse06_eV": 4.13, "gap_at_face_eV": 1.29, "tensile_surface_stress_averaged_over_directions_N_per_m": 3.7, "outer_atoms_move_out_from_slab_middle_A": {"O": 0.13}, "moment_within_spheres_of_topmost_atoms_μB": {"Mn": 4.09}, "their_moment_within_spheres_in_the_crystal_μB": {"Mn": 4.1}}, "ground_state": {"method": "r²SCAN+U", "program": "dft", "energy_above_hull_meV_per_atom": 0, "magnetic_order": "ferromagnetic", "kind_of_order_is_decided_in_this_method": false}, "notes_on_the_results": {"notes": ["The remaining notes are on the crystal's structure and ground state.", "The magnetic order is undecided, since the lowest states are too close to rank with confidence.", "The gap depends on the order: in r²SCAN+U and on the same k-points, another state, with opposed spins and no net moment, has a gap that is 0.28 eV wider."]}, "run_times": {"this_property": ["The learned potential PET-OMat, first guess at the structure, which DFT may not use (9 atoms): 12 s on 4 vCPUs (AMD EPYC).", "The learned potential PET-OMat, screening and relaxations of candidate slabs, 3 runs (at most 96 atoms): from 58 s (1 face) to 8.2 min (13 faces) on 16 vCPUs (AMD EPYC), summing to 10 min.", "r²SCAN+U relaxation in a fixed cell, 6 runs (spin-polarised, cell with vacuum): from 13 s (18 atoms, 25 k-points, 5 steps) to 1.7 min (81 atoms, 6 k-points, 10 steps) on 16 vCPUs (AMD EPYC), summing to 4.5 min.", "r²SCAN+U single point, 8 runs (spin-polarised, cell with vacuum): from 9 s (18 atoms, 36 k-points) to 55 s (81 atoms, 9 k-points) on 16 vCPUs (AMD EPYC), summing to 3.2 min.", "r²SCAN+U single point, 4 runs (spin-polarised): from 16 s (18 atoms, 16 k-points, cell with vacuum) to 25 s (9 atoms, 126 k-points) on 4 vCPUs (AMD EPYC), summing to 82 s.", "r²SCAN+U single point with band energies, 3 runs (spin-polarised, cell with vacuum): from 33 s (27 atoms, 36 k-points, bands at 47 k-points) to 2.0 min (81 atoms, 9 k-points, bands at 17 k-points) on 16 vCPUs (AMD EPYC), summing to 3.8 min.", "r²SCAN+U single point with band energies (9 atoms, 81 k-points, bands at 1 k-point, spin-polarised): 8 s on 4 vCPUs (AMD EPYC).", "HSE06 single point with band energies (9 atoms, 81 k-points, bands at 6 k-points, spin-polarised): 26 s on 16 vCPUs (AMD EPYC).", "HSE06 single point, 2 runs (spin-polarised, cell with vacuum): 1.9 min (36 atoms, 8 k-points) and 1.9 min (54 atoms, 4 k-points) on 16 vCPUs (AMD EPYC).", "HSE06 single point (18 atoms, 16 k-points, spin-polarised, cell with vacuum): 5.5 min on 16 vCPUs (AMD EPYC).", "Together these used 8.5 vCPU-hours.", "These runs were for 3 cuts of its faces together."]}}